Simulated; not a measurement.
{"formula": "Zr8Pd3In", "space_group": "P4/mmm", "property": "Bader charges", "method": {"name": "r²SCAN, with Bader's analysis of the density", "program": "our DFT code", "known_error": "In our tests on over 100 crystals, our DFT code's and VASP's mean charges of an element differed by 0.01 e in the median, and by about 0.3 e at most, in perchlorates, where our DFT code's match a calculation with all the electrons."}, "notes": ["A Bader charge is not an oxidation state: in a salt it's usually smaller, and in an alloy it also counts how the atoms share the space.", "Our own script averages the atoms' charges, and gives any maximum of the density on a bond between two like atoms of a non-metal or metalloid to those atoms.", "Electrons between the atoms, as in an electride, count as an atom's unless the density has a maximum there."], "caution": "Some of these results are doubtful; see the notes after them.", "structure": {"cell": {"a": 3.332, "c": 22.417}, "sites": [["Zr", "2g", 0, 0, 0.1657], ["Zr", "2g", 0, 0, 0.3173], ["Zr", "2h", 0.5, 0.5, 0.0755], ["Zr", "2h", 0.5, 0.5, 0.4094], ["Pd", "1a", 0, 0, 0], ["Pd", "2h", 0.5, 0.5, 0.2419], ["In", "1b", 0, 0, 0.5]], "relaxed_in": "r²SCAN", "starting_structure": "a calculated one, made by putting other elements into a structure from the Materials Project or the Crystallography Open Database and relaxing it with the learned potential PET-OMat"}, "values": {"mean_charges_e": {"Zr": null, "Pd": -1.56, "In": -1.05}, "mean_basin_volumes_Å3": {"Zr": 18.3, "Pd": 23.6, "In": 27.1}, "electrons_outside_the_atoms_per_formula_unit": null}, "ground_state": {"method": "r²SCAN", "program": "our DFT code", "energy_above_hull_meV_per_atom": 24, "magnetic_order": "none"}, "notes_on_the_results": {"notes": ["The density has maxima away from the nuclei, whose 0.93 electrons per formula unit belong to no atom.", "Some are so faint that a small change of the density could remove them. Zr has +0.83 e with them and about +0.71 without, so its charge is not settled."]}, "run_times": {"this_property": ["Our DFT code, r²SCAN single point with Bader charges (12 atoms, 484 k-points): 63 s on 4 vCPUs (Intel Xeon)."]}}